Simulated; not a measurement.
{"formula": "Sc2GeAs", "space_group": "Cmcm", "property": "plasma frequency and Fermi velocity", "method": {"name": "r²SCAN", "program": "The DFT code and BoltzTraP2 26.3.1", "known_error": "In our tests on 28 metals, its plasma frequencies missed the measured ones by 13% in the median and were mostly too high, most of all in the magnets Fe and FeSn, at 1.7 and 2.6 times the measured."}, "notes": ["BoltzTraP2 interpolated the bands from 258 irreducible k-points. The sums over the Fermi surface are at 300 K, without spin–orbit coupling. The plasma frequency is Drude's, unscreened. All electrons are taken to have one mean free path λ, which isn't calculated. Correlations that make electrons heavier are left out."], "values": {"plasma_frequency_eV": 2.91, "rms_fermi_velocity_1e5_m_per_s": 4.51, "resistivity_times_mean_free_path_1e-16_ohm_m2": 27.9, "lowest_plasma_frequency_eV": 2.17, "highest_plasma_frequency_eV": 3.85, "resistivity_times_mean_free_path_along_best_axis_1e-16_ohm_m2": 15.2, "resistivity_times_mean_free_path_along_worst_axis_1e-16_ohm_m2": 55.6}, "structure": {"cell": {"a": 3.963, "b": 21.095, "c": 3.81}, "sites": [["Sc", "4c", 0, 0.0634, 0.25], ["Sc", "4c", 0, 0.315, 0.25], ["Ge", "4c", 0, 0.4555, 0.25], ["As", "4c", 0, 0.1874, 0.25]], "relaxed_in": "r²SCAN", "starting_structure": "a calculated one from the Alexandria database"}, "ground_state": {"method": "r²SCAN", "program": "dft", "energy_above_hull_meV_per_atom": 12, "magnetic_order": "none"}, "notes_on_the_results": {"notes": ["The plasma frequency is 3.85 eV along c, 2.42 along b and 2.17 along a, with a root mean square of 2.91. On their own k-mesh, these sums have 0.32 states per eV and atom at the Fermi level.", "The resistivity times λ is 15.2 × 10⁻¹⁶ Ω m² along c, 42.4 along b and 55.6 along a, with a harmonic mean of 27.9."]}, "run_times": {"this_property": ["r²SCAN single point with band energies (8 atoms, 288 k-points, bands at 98 k-points): 19 s on 4 vCPUs (AMD EPYC).", "r²SCAN single point with band energies, 2 runs (8 atoms, 288 k-points): 12 s (bands at 258 k-points) and 13 s (bands at 320 k-points) on 16 vCPUs (AMD EPYC).", "BoltzTraP2, band interpolation and Boltzmann transport, 2 runs (8 atoms, 5 bands): 3 s (98 irreducible k-points) and 3 s (258 irreducible k-points) on 4 vCPUs (Intel Xeon).", "Together these used 8.3 vCPU-minutes."]}}